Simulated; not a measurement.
{"conductor": "CoSi (B20)", "boundary": "Σ7 (321) twin boundary", "disorientation_deg": 73.4, "series": ["The resistance of grain boundaries in CoSi (B20): twins by 180° on planes through [-111]", "The resistance of the Σ7 (321) twin boundary in cubic conductors"], "method": "Landauer transmission at zero bias between two semi-infinite perfect crystals, from plane-wave PAW DFT in our DFT code, in r²SCAN, PBEsol and LDA, all on one structure. The junction's potential comes from a slab of 472 atoms, with about 25 Å or more of each crystal, k-points that span 38 Å or more, Fermi–Dirac occupations at 300 K and no search for lower electronic states. Each crystal's potential comes from a bulk run of its own. The plane waves fade out smoothly around 510 eV in r²SCAN, 390 eV in PBEsol and 510 eV in LDA. The conductance per area, G, is averaged over the electrons' energies at 300 K, with the atoms at rest, and is summed over 546 inequivalent k-points in r²SCAN, which the program refined. With G₁ and G₂ the perfect crystals' ballistic conductances, the specific resistance is 1/G − (1/G₁ + 1/G₂)/2, a formula that takes the arriving electrons' directions to be randomised. G is both spins' sum, as if they mixed freely in the crystals. 1 fΩ m² is 10⁻¹⁵ Ω m². In r²SCAN, PBEsol and LDA we left out the program's second self-consistent run, at 300 K and on refined k-points.", "structure_found_by": "The clean boundary is flat, ordered and at 0 K. 3,351 trials on interatomic potentials, ranked by the learned potential PET-MAD, proposed its forms, at the crystal's own composition. r²SCAN relaxed the best in a periodic bicrystal, whose boundaries are about 13 Å apart, and this is the lowest that ended soundly, or the simplest that ties with it. It was then set between two perfect crystals at r²SCAN's lattice, which were held at the offset of that bicrystal's grains, and r²SCAN relaxed the 19 Å between them again, in a slab with about 7 Å or more of each.", "tests": "On 15 ordered grain boundaries in 11 conductors, 25 Å of each crystal in the slab changed the resistance by at most 0.5%. Relaxing a region about 10 Å thicker around each of those boundaries changed its resistance by at most 2%. As a second code, SIESTA with TBtrans repeated 200 of our smaller ordered boundaries in PBEsol, on the same structures and by the same formula. Of those, 95 had a guest, and 183 were drawn at random. It gave no result on 2 more. Our DFT code's whole resistance differed from SIESTA's by a median 1.3%, and by at most 20%.", "lab_check": "We found no usable measurement of the resistance of a boundary or fault in such a compound. On elemental metals' clean boundaries this method missed its lab check, as in earlier studies, since real polycrystals resisted up to several times as much.", "doubts": ["Some of these results are doubtful; see the notes after them."], "results": {"r²SCAN": {"specific_resistance_fOhm_m2": 36.1, "conductance_per_fOhm_m2": 0.01953, "perfect_crystal's_ballistic_conductance_per_fOhm_m2": 0.0664, "percent_of_channels_reflected": 70.6, "specific_resistance_by_spin_fOhm_m2": {"up": 63.4, "down": 80.2}, "program's_estimate_of_the_k_sum's_error_in_the_conductance_percent": 0.9}, "PBEsol": {"specific_resistance_fOhm_m2": 31.1, "conductance_per_fOhm_m2": 0.02261, "perfect_crystal's_ballistic_conductance_per_fOhm_m2": 0.076, "percent_of_channels_reflected": 70.2, "specific_resistance_by_spin_fOhm_m2": {"up": 67.4, "down": 57.9}, "program's_estimate_of_the_k_sum's_error_in_the_conductance_percent": 1.0}, "LDA": {"specific_resistance_fOhm_m2": 29.0, "conductance_per_fOhm_m2": 0.02401, "perfect_crystal's_ballistic_conductance_per_fOhm_m2": 0.0791, "percent_of_channels_reflected": 69.6, "specific_resistance_by_spin_fOhm_m2": {"up": 60.1, "down": 60.1}, "program's_estimate_of_the_k_sum's_error_in_the_conductance_percent": 1.0}}, "range_across_methods_as_percent_of_their_mean": 22.3, "resistivity_that_one_such_boundary_across_a_line_every_10_nm_would_add_uOhm_cm": {"r²SCAN": 361, "PBEsol": 311, "LDA": 290}, "copper_calculated_likewise": {"boundary": "Σ5 (210)[001] symmetric tilt boundary", "specific_resistance_fOhm_m2": {"r²SCAN": 0.142, "PBEsol": 0.14, "LAK": 0.146}, "this_boundary's_over_that": {"r²SCAN": 250, "PBEsol": 220}}, "the_boundary": {"about": "In r²SCAN, for the clean boundary in the periodic bicrystal. A bond joins unlike atoms within 2.99 Å. An atom is disturbed if its neighbours lie, as a root mean square, over a tenth of the shortest bond from their places in either grain.", "lattice_constants_A": [4.382, 4.382, 4.382], "energy_J_m2": 1.425, "excess_volume_A3_per_A2": 0.27, "repeat's_area_A2": 71.9, "the_boundary's_plane_is": "no mirror or glide plane", "disturbed_atoms_per_nm2": 40.4, "net_bonds_missing_per_nm2": 11.1, "shortest_distances_A": {"bicrystal": {"Co–Co": 2.5, "Co–Si": 2.16, "Si–Si": 2.39}, "bulk": {"Co–Co": 2.7, "Co–Si": 2.29, "Si–Si": 2.71}}}, "its_electrons": {"method": "r²SCAN", "percent_reflected_at_0.15_eV_below_the_Fermi_level_at_it_and_0.15_eV_above": [80, 58, 58], "least_and_most_Bader_charge_e": {"between_the_crystals": {"Co": [-0.84, -0.25], "Si": [0.31, 0.64]}, "in_the_lower_crystal": {"Co": -0.53, "Si": 0.53}}, "least_and_most_moment_muB": {"Co": [-0.33, 1.0], "Si": [-0.03, 0.0]}}, "structure": {"repeat_in_the_plane_A": [[7.5905, 0.0, 0.0], [2.5302, 9.467, 0.0]], "lower_crystal": {"fills_the_heights_below_A": 3.454, "vectors_A": [[-7.5905, 0.0, 0.0], [-2.5302, -9.467, 0.0], [2.5302, 3.3811, 1.1712]], "atoms_A": [["Co", 3.583, -1.145, 5.491], ["Co", 6.113, -1.23, 8.47], ["Co", 3.583, -1.312, 9.397], ["Co", 4.639, 1.025, 8.566], ["Si", 5.349, -0.201, 10.396], ["Si", 2.819, -0.159, 7.542], ["Si", 5.349, 0.054, 6.59], ["Si", 4.401, -2.356, 7.395]]}, "atoms_between_A": [["Co", 3.581, 0.716, 3.543], ["Co", 8.644, 4.176, 3.785], ["Co", 7.167, 6.435, 3.879], ["Si", 1.871, 6.432, 3.88], ["Si", 7.879, 8.631, 4.027], ["Si", 2.819, 2.757, 4.251], ["Co", 3.583, 4.938, 4.319], ["Si", 5.351, 1.827, 4.54], ["Co", 6.113, 4.096, 4.713], ["Co", 3.583, 7.559, 4.955], ["Co", 7.17, 0.35, 5.053], ["Si", 1.871, 0.349, 5.055], ["Si", 7.881, 2.543, 5.202], ["Si", 5.347, 6.137, 5.414], ["Co", 6.109, 8.322, 5.486], ["Si", 7.879, 5.206, 5.706], ["Co", 8.643, 7.475, 5.877], ["Co", 3.584, 1.474, 6.133], ["Co", 2.113, 3.724, 6.233], ["Si", 4.401, 3.722, 6.223], ["Si", 2.816, 5.921, 6.364], ["Si", 5.345, 0.055, 6.582], ["Co", 6.114, 2.233, 6.664], ["Si", 2.822, 8.594, 6.883], ["Co", 1.058, 1.389, 7.065], ["Co", 6.108, 4.848, 7.302], ["Si", 6.927, 7.113, 7.378], ["Co", 4.632, 7.117, 7.389], ["Si", 5.343, 9.319, 7.547], ["Si", 7.879, 3.429, 7.747], ["Co", 8.641, 5.611, 7.826], ["Si", 2.832, 2.499, 8.091], ["Co", 3.575, 4.756, 8.231], ["Co", 8.646, 8.243, 8.433], ["Si", 6.936, 1.022, 8.566], ["Co", 4.635, 1.032, 8.568], ["Si", 5.329, 3.211, 8.73], ["Si", 2.82, 6.807, 8.903], ["Co", 3.59, 9.004, 9.033], ["Si", 5.319, 5.896, 9.191], ["Co", 6.115, 8.21, 9.384], ["Co", 1.079, 2.148, 9.647], ["Co", 7.178, 4.401, 9.722], ["Si", 1.881, 4.381, 9.749], ["Si", 7.878, 6.602, 9.835], ["Si", 2.853, 0.75, 10.244], ["Co", 3.588, 2.905, 10.279], ["Si", 7.877, 9.258, 10.357], ["Co", 6.108, 2.041, 10.572], ["Co", 2.126, 7.727, 10.843], ["Co", 3.534, 5.489, 10.881], ["Si", 4.424, 7.81, 10.934], ["Si", 0.343, 0.537, 11.059], ["Co", 6.113, 6.34, 11.19], ["Si", 5.37, 4.164, 11.239], ["Si", 7.855, 3.15, 11.499], ["Co", 8.606, 5.412, 11.748], ["Co", 6.096, 8.876, 12.113], ["Co", 2.21, 1.742, 12.328], ["Si", 4.547, 1.638, 12.357], ["Si", 7.858, 7.432, 12.371], ["Co", 6.185, 0.077, 12.381], ["Si", 2.719, 3.95, 12.499], ["Si", 2.846, 6.661, 12.669], ["Co", 3.671, 8.952, 12.944], ["Si", 5.807, 3.758, 13.554], ["Co", 8.135, 3.646, 13.585], ["Co", 6.616, 5.971, 13.607], ["Si", 7.442, 1.472, 13.634], ["Si", 4.913, 7.354, 13.838], ["Co", 4.034, 5.212, 13.966], ["Si", 3.025, 0.417, 14.236], ["Si", 9.578, 8.375, 14.237], ["Co", 9.06, 6.042, 14.329], ["Co", 4.013, 2.626, 14.415], ["Co", 5.294, 0.349, 14.713], ["Si", 7.27, 7.623, 14.946], ["Si", 2.269, 3.999, 15.08], ["Co", 1.475, 1.816, 15.141], ["Si", 7.331, 4.883, 15.41], ["Co", 6.548, 2.641, 15.493], ["Co", 4.014, 8.691, 15.642], ["Si", 3.177, 6.433, 15.856], ["Co", 5.452, 6.406, 15.879], ["Si", 4.775, 4.182, 16.0], ["Si", 7.305, 0.627, 16.217], ["Co", 9.056, 7.911, 16.363], ["Si", 4.737, 1.562, 16.487], ["Co", 6.53, 8.742, 16.738], ["Co", 1.486, 5.287, 16.949], ["Co", 2.979, 3.034, 17.018], ["Si", 8.263, 3.01, 17.033], ["Si", 2.24, 0.825, 17.128], ["Si", 7.296, 6.702, 17.433], ["Co", 6.535, 4.513, 17.485], ["Si", 4.753, 7.666, 17.674], ["Co", 4.014, 5.369, 17.856], ["Co", 6.536, 1.906, 18.098], ["Co", 2.958, 9.12, 18.184], ["Si", 8.243, 9.132, 18.222], ["Si", 2.241, 6.917, 18.37], ["Si", 4.774, 3.324, 18.571], ["Co", 4.003, 1.152, 18.637], ["Si", 2.247, 4.251, 18.863], ["Co", 1.482, 1.979, 19.018], ["Co", 6.53, 7.993, 19.291], ["Si", 5.716, 5.739, 19.382], ["Co", 8.013, 5.73, 19.389], ["Si", 7.305, 3.531, 19.525], ["Si", 4.772, 9.414, 19.734], ["Co", 4.008, 7.233, 19.808], ["Si", 7.303, 0.876, 20.027], ["Co", 9.067, 8.079, 20.21], ["Co", 4.006, 4.61, 20.449], ["Co", 5.483, 2.354, 20.546], ["Si", 3.189, 2.353, 20.543], ["Si", 4.77, 0.16, 20.696], ["Si", 2.243, 6.032, 20.915], ["Co", 1.479, 3.846, 20.984], ["Si", 7.302, 6.963, 21.209], ["Co", 6.537, 4.692, 21.379], ["Co", 1.477, 1.23, 21.619], ["Co", 5.478, 8.441, 21.719], ["Si", 3.189, 8.444, 21.716], ["Si", 4.771, 6.244, 21.864], ["Si", 7.302, 2.65, 22.082], ["Co", 6.539, 0.47, 22.156], ["Si", 4.771, 3.581, 22.375], ["Co", 4.006, 1.312, 22.549]], "upper_crystal": {"fills_the_heights_above_A": 22.671, "vectors_A": [[7.5905, 0.0, 0.0], [2.5302, 9.467, 0.0], [-2.5302, -3.3811, 1.1712]], "atoms_A": [["Co", 6.538, 10.612, 18.642], ["Co", 4.008, 10.697, 21.622], ["Co", 6.538, 10.779, 22.548], ["Co", 5.482, 8.442, 21.718], ["Si", 4.772, 9.668, 23.547], ["Si", 7.302, 9.626, 20.694], ["Si", 4.772, 9.413, 19.742], ["Si", 5.719, 11.823, 20.547]]}}, "notes_on_the_results": {"doubts": ["In r²SCAN, PBEsol and LDA: a crystal has few channels. ", "In r²SCAN: the program warned of cutoff below recommended.", "In PBEsol and LDA: the program warned of lost moment."]}, "run_times": ["r²SCAN relaxation between two leads, in our DFT code (225 atoms): 71 s on one H100.", "transmission in our DFT code, with no result as it ran out of memory, 6 runs: 62 to 293 s each on one H100.", "r²SCAN transmission in our DFT code, in which at least one calculation stopped for want of memory, 2 runs: 13 to 14 s each on 32 vCPUs (Intel Xeon).", "PBEsol transmission in our DFT code, in which at least one calculation stopped for want of memory, 2 runs: 1,442 to 1,529 s each on 32 vCPUs (Intel Xeon).", "LDA transmission in our DFT code, in which at least one calculation stopped for want of memory, 2 runs: 17 to 20 s each on 32 vCPUs (Intel Xeon).", "r²SCAN transmission in our DFT code (472 atoms): 2,401 s on one H100.", "PBEsol transmission in our DFT code (472 atoms): 1,884 s on one H100.", "LDA transmission in our DFT code (472 atoms): 2,506 s on one H100."]}